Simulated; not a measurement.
{"formula": "CsRbAg2HfSe4", "space_group": "P2", "property": "spin–orbit splittings at the band edges", "method": {"name": "r²SCAN with spin–orbit coupling", "program": "dft", "known_error": "In our tests on 11 semiconductors with no atom heavier than tellurium, r²SCAN's split-off energies were typically 5% under the measured ones (in Carrier and Wei, arXiv:cond-mat/0403409), while its gaps are usually too narrow, and its spin splittings have had only one test against measurement (Sakano et al., arXiv:1205.3005)."}, "notes": ["The bands, and so the gap, were made self-consistent with spin–orbit coupling, with no atom moved.", "Coordinates of k are in the reciprocal axes of the conventional cell.", "The remaining notes are on the crystal's structure and ground state.", "r²SCAN+rVV10 puts Cu's and Ag's filled d levels too high, so such a compound's gap is typically 0.6 to 1.1 eV too narrow, and can close."], "structure": {"cell": {"a": 6.241, "b": 6.219, "c": 7.614, "beta": 112.81}, "sites": [["Cs", "1a", 0, 0, 0], ["Rb", "1c", 0.5, 0.4647, 0], ["Ag", "1b", 0, 0.7299, 0.5], ["Ag", "1d", 0.5, 0.2285, 0.5], ["Hf", "1d", 0.5, 0.7276, 0.5], ["Se", "2e", 0.1671, 0.4979, 0.286], ["Se", "2e", 0.3717, 0.9576, 0.715]], "relaxed_in": "r²SCAN+rVV10", "starting_structure": "a calculated one from the Open Quantum Materials Database"}, "values": {"r²SCAN_gap_without_the_coupling_eV": 2.24, "r²SCAN_gap_with_the_coupling_eV": 2.23, "valence_top_at": "near k = (0.48, 0.5, −0.31)", "conduction_bottom_at": "Γ", "valence_spin_splitting_meV": 15, "valence_spin_splitting_coefficient_α_eV_Å": 0.08, "conduction_spin_splitting_meV": 0, "conduction_spin_splitting_coefficient_α_eV_Å": "under 0.05"}, "ground_state": {"method": "r²SCAN+rVV10", "program": "dft", "energy_above_hull_meV_per_atom": 2, "magnetic_order": "none"}, "notes_on_the_results": {"notes": ["Without the coupling, neither edge is a threefold level that lies clear of the other bands, so no split-off energy is given.", "Spins at the valence edge: the band's two branches lie 15 meV apart. The edge lies 0.160 Å⁻¹ from the zone-boundary point k = (0.5, 0.5, −0.5), where time reversal makes them meet, and 5.8 meV higher than the band there. Near that point they part by 2αk, with a linear coefficient α of 0.08 eV Å roughly along [0 0 1] and next to nothing across it. The spins keep mostly to one axis, along [2 0 1]. Their component along it makes up 96% of their squared length, with each direction of k weighted by its splitting squared. Rashba's pattern makes up 46% of the spins' squared length, with the same weights.", "Spins at the conduction edge: the band's two branches lie within 1 meV of each other. Near Γ they have no splitting that is linear in k, or one with a coefficient under 0.05 eV Å. The fit gives about 0.041, which is too small to be resolved here."]}, "run_times": {"this_property": ["r²SCAN single point, 2 runs (9 atoms): 14 s (36 k-points) and 35 s (150 k-points) on 4 vCPUs (Intel Xeon).", "r²SCAN single point with band energies (9 atoms, 36 k-points, bands at 103 k-points): 23 s on 16 vCPUs (Intel Xeon).", "r²SCAN single point with band energies (9 atoms, 36 k-points, bands at 35 k-points): 25 s on 4 vCPUs (Intel Xeon).", "r²SCAN+SOC single point with band energies (9 atoms, 36 k-points, with a search for the band edges over many further k-points): 36 s on 16 vCPUs (AMD EPYC).", "Together these used 21 vCPU-minutes."]}}